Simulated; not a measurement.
{"formula": "RuOF2", "space_group": "Immm", "property": "magnetic ground state among collinear orders", "method": {"name": "r²SCAN+rVV10", "program": "dft", "known_error": "On insulators without a U in our tests, it told rightly whether a magnet has a net moment or is an antiferromagnet in 124 of 135, missed measured ordered moments by 0.4 μB on average, and gave an order to 9 of 22 that really have none. Its competing phases and elements may have used one too. Put on one zero, their energies agreed within 0.13 meV per atom in nine of ten, but about one magnetic run in fifty ended in another state."}, "notes": ["The moments are spins alone, and a site's is that within a sphere whose radius is about 0.4 of its atom's shortest bond. That holds only a third to three quarters of a 4d or 5d ion's spin.", "Without a U, the gap in r²SCAN+rVV10 of a compound with moments on an open d shell can be several times too narrow."], "caution": "Some of these results are doubtful; see the notes after them.", "values": {"magnetic_order": "antiferromagnetic", "kind_of_order_is_decided_in_this_method": true, "net_moment_μB_per_formula_unit": 0.0, "site_moments_μB": {"Ru": [0.54, -0.54]}, "list_of_orders": [{"order": "the ground state's order (spins opposed in all of the Ru–Ru pairs at 3.14 Å and all at 3.62 Å)", "energy_meV_per_magnetic_atom": -74}, {"order": "spins opposed in half of the Ru–Ru pairs at 3.14 Å and all at 3.62 Å", "energy_meV_per_magnetic_atom": -74}, {"order": "spins opposed in none of the Ru–Ru pairs at 3.14 Å and all at 3.62 Å", "energy_meV_per_magnetic_atom": -73}, {"order": "parallel spins (0.1 μB on Ru)", "energy_meV_per_magnetic_atom": -7.9}, {"order": "no moments", "energy_meV_per_magnetic_atom": 0}]}, "structure": {"cell": {"a": 3.139, "b": 3.636, "c": 8.354}, "sites": [["Ru", "2a", 0, 0, 0], ["O", "2d", 0.5, 0, 0.5], ["F", "4j", 0.5, 0, 0.1519]], "relaxed_in": "r²SCAN+rVV10", "starting_structure": "a calculated one from the Open Quantum Materials Database"}, "ground_state": {"method": "r²SCAN+rVV10", "program": "dft", "energy_above_hull_meV_per_atom": 32}, "notes_on_the_results": {"notes": ["By their coarse meshes of k-points, the list's energies can be several meV off.", "Spins are opposed in all of the Ru–Ru pairs at 3.14 Å and in all at 3.64 Å. The spins form alternating (110) layers, 2.4 Å apart. The pairs that O bridges at over 140° are Ru–O–Ru at 3.64 Å (180°), all opposed.", "This is the lowest state found from nine collinear starts. The list's distances and energies, per Ru, are from rougher runs with fewer k-points, on the structure relaxed from parallel spins. With the two compared states relaxed and with the full k-points, this state lies 58 meV per Ru below the state without moments. In the list, the states at −7.9 and 0 are metals.", "The ground state leaves out spin–orbit coupling, which is strong on Ru, and can change or remove the moments, and with them the order and any gap."]}}